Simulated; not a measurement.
{"formula": "BiIn2Te3", "space_group": "Immm", "property": "Bader charges", "method": {"name": "r²SCAN+rVV10, with Bader's analysis of the density", "program": "our DFT code", "known_error": "In our tests on over 100 crystals, our DFT code's and VASP's mean charges of an element differed by 0.01 e in the median, and by about 0.3 e at most, in perchlorates, where our DFT code's match a calculation with all the electrons."}, "notes": ["A Bader charge is not an oxidation state: in a salt it's usually smaller, and in an alloy it also counts how the atoms share the space.", "Our own script averages the atoms' charges, and gives any maximum of the density on a bond between two like atoms of a non-metal or metalloid to those atoms.", "Electrons between the atoms, as in an electride, count as an atom's unless the density has a maximum there.", "The values leave out spin–orbit coupling."], "values": {"mean_charges_e": {"Bi": 0.65, "In": 0.62, "Te": -0.63}, "mean_basin_volumes_Å3": {"Bi": 28.0, "In": 24.4, "Te": 37.3}}, "structure": {"cell": {"a": 4.424, "b": 6.311, "c": 13.515}, "sites": [["Bi", "2a", 0, 0, 0], ["In", "4i", 0, 0, 0.3348], ["Te", "2d", 0.5, 0, 0.5], ["Te", "4j", 0.5, 0, 0.1669]], "relaxed_in": "r²SCAN+rVV10", "starting_structure": "a calculated one from the Alexandria database"}, "ground_state": {"method": "r²SCAN+rVV10", "program": "our DFT code", "energy_above_hull_meV_per_atom": 59, "magnetic_order": "none"}, "run_times": {"this_property": ["Our DFT code, r²SCAN+rVV10 single point with Bader charges (6 atoms, 480 k-points): 27 s on 4 vCPUs (AMD EPYC)."]}}